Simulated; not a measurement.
{"formula": "Cu3SbS4", "space_group": "Pmn2_1", "property": "point defect", "of": {"defect": "Mg on Cu's site", "site": ["Cu", "4b", 0.2514, 0.3316, 0.499]}, "method": {"name": "r²SCAN supercell at one k-point, searched from several starting structures in PBEsol, corrected for its size, and set against HSE06's band edges", "program": "VASP 6.6.1, with our DFT code for the band edges and the permittivity, and pydefect 0.10.1 for the correction", "known_error": "Twenty donors' levels were 0.15 eV from measured ones on average, but the seven deeper than 0.1 eV were 0.4 off and the worst 1.4; formation energies were 0.5 eV off for Schottky and Frenkel pairs, nearly all in halides, and a like calculation of neutral oxygen vacancies was 0.8 eV off; those tests had no host whose gap r²SCAN closes."}, "notes": ["Charges from +1 to −1 were calculated, in a supercell of 64 atoms whose images lie 11.8 Å apart. There, at one mean-value k-point, away from Γ, VASP relaxed eleven defect structures with PBEsol, and then, with r²SCAN, the best at each charge that the defect held. A relaxation stops, often at its first step in the second functional, once it is predicted to gain under 4 meV more in the first or 8 meV in the second, and that gain is counted. One that runs out of steps may have up to 50 meV left. The size correction (after Kumagai and Oba) uses a static permittivity of 19 to 26 by axis, from our DFT code's perturbation theory with r²SCAN. That functional gives this crystal next to no gap, so the permittivity is a rough one, from a coarse k-mesh that avoids the points of high symmetry. Of two sites it is on the one that is lowest at a charge of +1, by 0.06 eV in PBEsol. Its other charges were started only there, and on another site its levels may differ.", "The values leave out spin–orbit coupling.", "The remaining notes are on the crystal's structure and ground state.", "A real form can lie above another if it is made at high pressure or temperature. DFT can also misrank two forms, as r²SCAN puts rutile above anatase, and hcp Co above bcc.", "r²SCAN puts Cu's and Ag's filled d levels too high, so such a compound's gap is typically 0.6 to 1.1 eV too narrow, and can close."], "caution": "Some of these results are doubtful; see the notes after them.", "structure": {"cell": {"a": 7.551, "b": 6.544, "c": 6.266}, "sites": [["Cu", "2a", 0, 0.1664, 0], ["Cu", "4b", 0.2514, 0.3316, 0.499], ["Sb", "2a", 0, 0.8333, 0.5026], ["S", "2a", 0, 0.1802, 0.6356], ["S", "2a", 0, 0.8324, 0.1145], ["S", "4b", 0.2388, 0.3428, 0.1352]], "relaxed_in": "r²SCAN", "starting_structure": "a calculated one from the Materials Project"}, "values": {"host_band_gap_eV": 0.47, "stable_charges": [1, 0], "further_charges_may_be_stable": true, "transition_levels": [{"charges": "+1/0", "above_valence_band_eV": null, "below_conduction_band_eV": null}], "formation_energy_with_fermi_level_at_valence_band_top_eV": {"+1": 0.38, "0": null}, "formation_energy_with_fermi_level_in_mid_gap_eV": 0.61, "growth_for_these_energies": {"favours_the_defect": "most", "chemical_potentials_from_elements_at_0_K_eV": {"Mg": -3.35, "Cu": -0.58}, "in_equilibrium_with": ["the phases into which the crystal would decompose, in its place", "solid CuS from our own calculations", "solid MgS from the Materials Project"]}}, "ground_state": {"method": "r²SCAN", "program": "our DFT code", "energy_above_hull_meV_per_atom": 21, "magnetic_order": "none"}, "notes_on_the_results": {"notes": ["Aligned by the mean electrostatic potential, HSE06's valence-band top lies 0.61 eV below r²SCAN's, and its conduction-band bottom 0.13 eV below r²SCAN's, whose gap is 0.00 eV with the supercell's settings. Since its bands meet or nearly do, r²SCAN's edges needn't be the same states as HSE06's, so whatever rests on them is rough. Unless it is said below, a deep level stays put while those edges move, so its depth changes by that edge's shift.", "The level (+1/0) isn't settled: at a charge of 0, not every starting structure settled in the search for a distortion that traps its electron. It isn't known whether the defect can turn negative.", "At a charge of +1, it has 4 S at 2.44 Å, where Cu had 4 S at 2.28 to 2.31 Å.", "These energies put the crystal 21 meV per atom above its competing phases of other formulas, which is within the functional's error, so it is taken as level with them, which narrows the chemical potentials' range or fixes them.", "At a charge of −1 the extra electrons spread widely from each of the search's usual starting structures that settled in PBEsol, whose conduction band lies too low. So four distorted starting structures were relaxed again at a k-point where that band lies 0.08 eV higher. None gave a settled structure with those electrons localised in the gap. A DX centre isn't ruled out.", "These further numbers aren't settled. With a calculated band mass of 0.19 free-electron masses, a hydrogen-like model would bind the electron at a charge of 0 by under 0.01 eV.", "These numbers aren't settled, and are only for information. With the Fermi level at the valence-band top, the formation energy came out at 0.85 eV or less at a charge of 0. A bound isn't a run's energy, but that of the next charge with a weakly bound carrier added.", "With so narrow a gap in r²SCAN the bands are far from parabolic, so the band mass is rough, and so is a shallow level's depth. Only the nearest neighbours are listed, so longer bonds may be left out.", "The remaining notes are on the crystal's structure and ground state.", "Another structure of this formula, a measured one (COD 9011133) in space group I-42m, lies 7 meV per atom below the crystal."]}, "run_times": {"this_property": ["Our DFT code, r²SCAN single point (16 atoms, 36 k-points): 13 s on 4 vCPUs (AMD EPYC).", "Our DFT code, HSE06 single point with band energies, 2 runs (16 atoms, 54 k-points, bands at 4 k-points): 3.1 to 3.6 min each on 16 vCPUs (AMD EPYC).", "Our DFT code, HSE06 single point (16 atoms, 54 k-points): 1.7 min on 16 vCPUs (AMD EPYC).", "Our DFT code, r²SCAN single point with band energies (16 atoms, 64 k-points, bands at 4 k-points): 17 s on 4 vCPUs (AMD EPYC).", "Our DFT code, r²SCAN DFPT permittivity and Born charges with their ground state (16 atoms, 36 k-points): 4.6 min on 16 vCPUs (AMD EPYC).", "Our DFT code, r²SCAN DFPT Γ-point phonons with their ground state (16 atoms, 36 k-points): 47 min on 16 vCPUs (AMD EPYC).", "pydefect, finite-size charge corrections, 10 runs: 2 to 4 s each on 4 vCPUs (AMD EPYC), summing to 25 s.", "Its runs, timed or not, include those on the perfect crystal, and any on an element, but not those behind its hull of competing phases."]}}